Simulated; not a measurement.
{"formula": "CaLaZnGe", "space_group": "F-43m", "property": "Bader charges", "method": {"name": "r²SCAN, with Bader's analysis of the density", "program": "our DFT code", "known_error": "In our tests on over 100 crystals, our DFT code's and VASP's mean charges of an element differed by 0.01 e in the median, and by about 0.3 e at most, in perchlorates, where our DFT code's match a calculation with all the electrons."}, "notes": ["A Bader charge is not an oxidation state: in a salt it's usually smaller, and in an alloy it also counts how the atoms share the space.", "Our own script averages the atoms' charges, and gives any maximum of the density on a bond between two like atoms of a non-metal or metalloid to those atoms.", "Electrons between the atoms, as in an electride, count as an atom's unless the density has a maximum there."], "values": {"mean_charges_e": {"Ca": 1.32, "La": 1.28, "Zn": -0.9, "Ge": -1.7}, "mean_basin_volumes_Å3": {"Ca": 14.7, "La": 24.6, "Zn": 27.0, "Ge": 34.2}}, "structure": {"cell": {"a": 7.378}, "sites": [["Ca", "4a", 0, 0, 0], ["La", "4b", 0.5, 0.5, 0.5], ["Zn", "4c", 0.25, 0.25, 0.25], ["Ge", "4d", 0.75, 0.75, 0.75]], "relaxed_in": "r²SCAN", "starting_structure": "a calculated one from the Alexandria database"}, "ground_state": {"method": "r²SCAN", "program": "our DFT code", "energy_above_hull_meV_per_atom": 136, "magnetic_order": "none"}, "run_times": {"this_property": ["Our DFT code, r²SCAN single point with Bader charges (4 atoms, 13×13×13 k-mesh): 10 s on 4 vCPUs (AMD EPYC)."]}}